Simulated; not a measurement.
{"formula": "CaGa4", "space_group": "C2/m", "property": "dilute substitutional solute", "of": {"solute": "Cu"}, "method": {"name": "r²SCAN supercell, relaxed in a fixed cell and corrected for its strain", "program": "dft", "known_error": "In pure non-magnetic metals, plain r²SCAN missed 22 measured heats of solution by 0.13 eV on average and up to 0.5, 32 changes of volume by 0.6 Å³ and up to 3.8, with transition metals' the worst, and 18 bindings with a vacancy by 0.07 eV and up to 0.2, and all three heats at saturation were 0.3 to 0.7 eV too high; no compound was checked."}, "notes": ["One atom of Cu took the place of one of Ga or Ca in a supercell of 60 atoms that repeats every 10.7 Å, and the atoms were relaxed in the fixed cell. Each of three unlike sites was calculated.", "An element's sites are numbered in the order in which the structure lists them."], "caution": "Some of these results are doubtful; see the notes after them.", "values": {"replaces": "Ga", "site": ["Ga", "4i", 0.4049, 0, 0.7689], "heat_of_solution_from_its_element_eV": -0.33, "chemical_potential_of_the_replaced_atom_for_that_heat_from_its_element_eV": -0.17, "heat_of_solution_at_saturation_eV": -0.05, "change_of_volume_Å3_per_solute_atom": -7.5}, "structure": {"cell": {"a": 6.146, "b": 6.092, "c": 6.07, "beta": 119.13}, "sites": [["Ca", "2a", 0, 0, 0], ["Ga", "4h", 0, 0.2313, 0.5], ["Ga", "4i", 0.4049, 0, 0.7689]], "relaxed_in": "r²SCAN", "starting_structure": "a calculated one from the Materials Project"}, "ground_state": {"method": "r²SCAN", "program": "dft", "energy_above_hull_meV_per_atom": 0, "magnetic_order": "none"}, "notes_on_the_results": {"notes": ["Its heat of solution on Ga2 is −0.33 eV, counted from fcc Cu (space group Fm-3m), so dissolving it gives off heat. That is for the growth of the host that favours the solute most, with a chemical potential, counted from the element at 0 K, of −0.17 eV for Ga, in equilibrium with solid Ca₃Ga₈ from the Materials Project. The heat would be −0.31 eV on Ga1 and 0.66 eV on Ca, in the growth that favours each. So those differences needn't be site preferences. The Cu prefers the site of Ga2 to that of Ca by 1.67 eV where the host is grown poorest in Ga, and the site of Ga2 to that of Ca by 0.82 eV where it is poorest in Ca. At saturation the heat on Ga2 is −0.05 eV, with chemical potentials, counted from the elements at 0 K, of −0.26 eV for Cu and −0.16 eV for Ga, in equilibrium with solid Ca₂CuGa₇ (structure by analogy). That heat depends on how stable solid Ca₂CuGa₇ really is, for which only a predicted structure was used. With little or no cost even then, it may dissolve far beyond the dilute limit, or form a compound that isn't listed.", "With the Cu on Ga2, relaxing moves the nearest atoms: 5 Ga by 0.11 Å inwards on average. The Cu ends 0.06 Å off the site, and as nearest neighbours has 5 Ga at 2.36 to 2.48 Å. By the cell's stress and the host's bulk modulus, each atom of Cu would shrink the crystal by 7.5 Å³, or 38% of a mean atom's volume. The Cu has next to no moment.", "On Ga1 the Cu would change the volume by −8.8 Å³, and has 7 Ga at 2.51 to 2.99 Å. On Ca it would change the volume by +0.8 Å³, ends 1.77 Å off the site, and has 6 Ga at 2.52 to 2.68 Å and 1 Ca at 2.80 Å.", "No site between the atoms was calculated. Each cell was relaxed again after the Cu had been pushed 0.3 Å off its place, so that no symmetry could hold it. That lowered the cell's energy by 1.09 eV for the lone Cu on Ca, and the results above are for that form. A lower form may still have been missed. Zero-point motion and the entropy of vibrations are left out."]}, "run_times": {"this_property": ["Choice of a supercell: 3 s on 16 vCPUs (AMD EPYC).", "r²SCAN single point, 11 runs: from 9 s (5 atoms, 1,536 k-points) to 5.6 min (60 atoms, 128 k-points) on 16 vCPUs, summing to 19 min.", "r²SCAN relaxation in a fixed cell, 10 runs (60 atoms, 16 k-points): from 27 s (4 steps) to 2.7 min (11 steps) on 16 vCPUs (AMD EPYC), summing to 12 min.", "Together these used 8.4 vCPU-hours.", "Its runs, timed or not, include those on the perfect crystal, but not any shared ones behind its elements' energies and its competing phases."]}}